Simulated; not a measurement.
{"formula": "GaSb", "space_group": "P6_3mc", "property": "point defect", "of": {"defect": "N on Sb's site"}, "method": {"name": "HSE06 supercell at one k-point, with the atoms held where r²SCAN+rVV10 left them after a search in PBEsol, and corrected for its size", "program": "VASP 6.6.1, with our DFT code for the band gap and the permittivities, and pydefect 0.10.1 for the correction"}, "notes": ["An electron that might trap itself beside it wasn't sought. Only the nearest neighbours are listed, so longer bonds may be left out.", "The remaining notes are on the crystal's structure and ground state.", "The ground state's two gaps alone don't show whether spin–orbit coupling has inverted the bands.", "With spin–orbit coupling a gap in r²SCAN+rVV10 is usually too narrow, unless the bands are inverted, so it needn't be nearer the real one than the gap without."], "caution": "Some of these results are doubtful; see the notes after them.", "values": {"host_band_gap_eV": 0.74, "stable_charges": [0], "transition_levels": []}, "structure": {"cell": {"a": 4.301, "c": 7.094}, "sites": [["Ga", "2b", "1/3", "2/3", 0], ["Sb", "2b", "1/3", "2/3", 0.3737]], "relaxed_in": "r²SCAN+rVV10", "starting_structure": "a calculated one from the Materials Project"}, "ground_state": {"method": "r²SCAN+rVV10", "program": "our DFT code", "energy_above_hull_meV_per_atom": 12, "magnetic_order": "none"}, "notes_on_the_results": {"notes": ["Charges from +2 to −2 were calculated, in a supercell of 48 atoms whose images lie 11.2 Å apart. There, at one mean-value k-point, away from Γ, VASP relaxed 18 defect structures with PBEsol, and then, with r²SCAN+rVV10, the best at each charge that the defect held. A relaxation stops, often at its first step in the second functional, once it is predicted to gain under 4 meV more in the first or 8 meV in the second, and that gain is counted. One that runs out of steps may have up to 50 meV left. The size correction (after Kumagai and Oba) uses a static permittivity of 14.8 to 15.3 by axis. Across a direct gap of only 0.45 eV that permittivity may be too large, and so the correction too small.", "VASP then ran HSE06 on three of the defect's structures and on the perfect cell, with the atoms held. Those are the states that were stable in r²SCAN or might become so, and the hybrid hasn't tested any other charge. The valence-band top is the perfect cell's highest level, moved by r²SCAN's step from its k-point to the true top, and the gap of 0.7 eV is HSE06's by our DFT code. These values leave out spin–orbit coupling, which narrows the ground state's gap by 0.23 eV.", "The defect is neutral at every Fermi level, with no level found in the gap. No positive state was found to be stable in the gap. No negative state was found to be stable in the gap (though the crossing (0/−1) lies only 0.10 eV inside the conduction band).", "Counting from the valence-band top, the study from r²SCAN+rVV10's energies, in the same gap, has no level in the gap.", "At a charge of 0, it has 4 Ga at 2.09 Å, where Sb had 4 Ga at 2.64 Å.", "The remaining notes are on the crystal's structure and ground state.", "The crystal lies 12 meV per atom above another structure of this formula, one from the Materials Project in space group F-43m.", "In r²SCAN+rVV10, a gap as narrow as this crystal's is often half the real one, or less."], "on_the_method": {"known_error": "This sort of defect wasn't checked systematically, but donors' levels deeper than 0.1 eV were 0.3 eV from measured ones on average, and anion vacancies' 0.5 eV."}}, "run_times": {"this_property": ["Our DFT code, r²SCAN single point, 2 runs (4 atoms): 6 s (108 k-points) and 9 s (486 k-points) on 4 vCPUs.", "Our DFT code, r²SCAN single point with band energies, 2 runs (4 atoms, 245 k-points): 7 s (bands at 15 k-points) and 12 s (bands at 112 k-points) on 4 vCPUs (Intel Xeon).", "Our DFT code, HSE06 single point with band energies (4 atoms, 196 k-points, bands at 2 k-points): 27 s on 16 vCPUs (AMD EPYC).", "Our DFT code, r²SCAN single point with band energies (4 atoms, 196 k-points, bands at 4 k-points): 6 s on 4 vCPUs (AMD EPYC).", "Our DFT code, r²SCAN DFPT Γ-point phonons, permittivity and Born charges with their ground state (4 atoms, 486 k-points, 1,568-point k-mesh for the density and further k-points of its own for the field's response): 68 s on 16 vCPUs (AMD EPYC).", "pydefect, finite-size charge corrections, 19 runs: 2 to 3 s each on 4 vCPUs, summing to 41 s.", "Its runs, timed or not, include those on the perfect crystal, and the semilocal search for the defect's structures."]}}